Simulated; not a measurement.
{"molecule": "PBr3", "what": "The cross section and rate for the ionisation of phosphorus tribromide by electrons, with its polarisability, in the gas", "formula": "Br3P", "about": "Each species is calculated as one molecule in vacuum, in its lowest form found. Molecules are chosen to fill series, and some have never been made.", "series": ["The ions of MBr3, in the gas", "The ions of PBr2X, in the gas", "The ions of PX3, in the gas", "The ions of PH₃₋ₙBrₙ, in the gas", "The ions of PF₃₋ₙBrₙ, in the gas", "The ions of PCl₃₋ₙBrₙ, in the gas", "The ions of PBrₙ, in the gas"], "method": {"structure": "The lowest form found of the neutral, a singlet, from starts that the learned potential OrbMol-v2 proposed. It was relaxed in ωB97X-D3(BJ), in PySCF.", "cross_section": "The binary-encounter-Bethe (BEB) model of Kim and Rudd (Phys. Rev. A 50, 3954), a formula with no fitted constant, on the binding and kinetic energies of Hartree–Fock orbitals from PySCF 2.15.1. Those are in def2-TZVP. The level with the largest share (94%) of the orbital that ωB97X-D3(BJ)'s ion lacks is moved to ωB97M-V's vertical ionisation energy, as is any that lies above that, and the others keep Hartree–Fock's energies, which are often too deep. The rates depend strongly on those levels, so they're rougher than the peak. It's the total over all the ions that a collision gives, but leaves out excitation followed by autoionisation. Orbitals of like energies are listed together. Atoms beyond Ne have that basis uncontracted, and SBKJC core potentials, after Huo and Kim (Chem. Phys. Lett. 319, 576). Ionisation from those cores is left out.", "on_G₀W₀'s_levels": "The same sum, on ωB97X-D3(BJ)'s orbitals in that basis, with their binding energies from PySCF's G₀W₀ (density-fitted, by analytic continuation), and with no level moved. Each estimates a band of the photoelectron spectrum, without spin–orbit coupling, though beyond about 20 eV a real band often breaks up into satellites. Levels that DFT puts deeper than 40 eV only keep DFT's energies, and are marked so. A level's make-up is Löwdin's, in the free atoms' orbitals.", "dipole_and_polarisability": "ωB97M-V without its VV10 term, in PySCF, with all electrons in x2c-TZVPPall and diffuse functions. The polarisability is the electronic part alone, from the dipole in small static fields."}, "checks_against_measurements": ["On 13 measured peak cross sections of main-group molecules (etchants, CO2 and halides of Si, Ga, Ge and Sn), BEB on Hartree–Fock's levels is off by a mean of 1.54 Å² (20.6%), and it misses the limits that were set beforehand (20% in values, 50% in their differences, and 85% of those with the right sign). Its mean signed error is -9.8%, and its largest is 3.71 Å². Its differences between related molecules are 38% off, and 10 of the 11 that are clearly not zero have the right sign. On those 13, BEB on G₀W₀'s levels is off by 22.7%, and misses the limits too. On 7 more (alcohols, oxides of nitrogen and C2H2), which are too few to judge, the two are off by 12.5% and 20.6%, or 16.1% and 19.5% with a rough value for SiMe4.", "The rates, and the cross sections away from the peak, aren't checked.", "On 240 measured photoelectron bands up to 20 eV, of 50 small closed-shell molecules with no metal (matched in order), G₀W₀ is off by a mean of 0.24 eV (1.6%) and at most 1.0 eV, which passes the limit of 3% that was set beforehand. On 58 measured first bands of closed shells, many with heavy atoms, G₀W₀ is off by a mean of 0.15 eV (1.3%) and at most 0.5 eV, which passes the limit of 3% that was set beforehand. Radicals' aren't checked.", "On 16 measured polarisabilities (of hydrides, halides, three metallocenes and OsO4), ωB97M-V is off by a mean of 0.31 Å³ (3.6%), which passes the limit of 6% that was set beforehand, as do its trends. Its mean signed error is -2.2%, and its largest is 0.93 Å³. Its differences between related molecules are 11% off, and 23 of the 23 that are clearly not zero have the right sign."], "vertical_ionisation_energy_eV": {"ωB97M-V": 9.86, "PBE0-D3(BJ)": 9.69, "r²SCAN-D4": 9.59, "B2GP-PLYP-D3(BJ)": 9.77, "CCSD(T)": 9.87}, "Hartree–Fock_orbitals_[binding_eV,kinetic_eV,electrons]": [[10.3, 19.1, 2, "moved to the ionisation energy"], [11.3, 19.9, 2], [11.5, 19.6, 4], [12.6, 17.6, 4], [14.2, 14.8, 2], [15.1, 17.3, 4], [21.3, 14.3, 2], [28.6, 13.6, 4], [30.5, 10.3, 2]], "BEB_cross_section_Å²": {"10 eV": 0.0246, "12 eV": 0.595, "15 eV": 2.74, "20 eV": 6.63, "30 eV": 11.2, "50 eV": 14.4, "70 eV": 14.6, "100 eV": 13.7, "200 eV": 10.2, "500 eV": 5.69, "1000 eV": 3.38}, "its_peak": {"eV": 62, "Å²": 14.7}, "BEB_rate_coefficient_for_Maxwellian_electrons_m³_per_s": {"kT = 2 eV": {"value": 4.1e-16, "with_the_methods'_highest_and_lowest_ionisation_energies": [4.1e-16, 4.4e-16]}, "kT = 3 eV": {"value": 3.5e-15, "with_the_methods'_highest_and_lowest_ionisation_energies": [3.5e-15, 3.7e-15]}, "kT = 5 eV": {"value": 2.3e-14, "with_the_methods'_highest_and_lowest_ionisation_energies": [2.3e-14, 2.4e-14]}, "kT = 10 eV": {"value": 1.1e-13, "with_the_methods'_highest_and_lowest_ionisation_energies": [1.1e-13, 1.2e-13]}}, "on_G₀W₀'s_levels": {"G₀W₀_levels_[binding_eV,kinetic_eV,electrons,make-up]": [[9.9, 19.5, 2, "61% Br 4p, 25% P 3p"], [10.6, 20.1, 2, "100% Br 4p"], [10.9, 19.7, 4, "99% Br 4p"], [11.8, 17.7, 4, "98% Br 4p"], [13.3, 14.7, 2, "61% Br 4p, 32% P 3p"], [14.2, 17.4, 4, "65% Br 4p, 27% P 3p"], [19.2, 14.6, 2, "43% P 3s, 28% Br 4s"], [24.6, 13.9, 4, "89% Br 4s"], [26.1, 10.4, 2, "67% Br 4s, 24% P 3s"]], "BEB_cross_section_Å²": {"10 eV": 0.012, "12 eV": 0.909, "15 eV": 3.62, "20 eV": 7.85, "30 eV": 12.9, "50 eV": 16.1, "70 eV": 16.2, "100 eV": 15.0, "200 eV": 11.1, "500 eV": 6.17, "1000 eV": 3.65}, "its_peak": {"eV": 60, "Å²": 16.3}, "BEB_rate_coefficient_for_Maxwellian_electrons_m³_per_s": {"kT = 2 eV": 5.4e-16, "kT = 3 eV": 4.5e-15, "kT = 5 eV": 2.8e-14, "kT = 10 eV": 1.3e-13}, "agreement": "Its first level, at 9.93 eV, is within 1% of ωB97M-V's vertical ionisation energy without its spin–orbit shift. Its peak is 11% above that on Hartree–Fock's levels, and its rate at kT = 3 eV is 26% above theirs."}, "in_ωB97M-V": {"dipole_moment_D": 0.41, "mean_polarisability_Å³": 13.9}, "atoms_in_ωB97X-D3(BJ)_Å": "P 0.000 0.000 0.000; Br 1.783 -1.089 -0.709; Br 0.863 2.001 0.341; Br -0.126 -0.740 2.074", "run_times": ["ωB97X-D3(BJ) relaxations of a neutral species, with its vibrations, and its single points in four functionals and with spin–orbit coupling, and its ions at that structure, its Hartree–Fock orbitals and its dipole in small fields, in PySCF (4 atoms): 340 s on 4 vCPUs (AMD EPYC).", "ωB97X-D3(BJ) single points of a neutral and its cation, with the neutral's Hartree–Fock orbitals and G0W0 levels, in PySCF (4 atoms): 72 s on 4 vCPUs (AMD EPYC)."]}